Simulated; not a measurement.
{"formula": "La3Pt4Al7", "space_group": "C2/m", "property": "Bader charges", "method": {"name": "r²SCAN, with Bader's analysis of the density", "program": "our DFT code", "known_error": "In our tests on over 100 crystals, our DFT code's and VASP's mean charges of an element differed by 0.01 e in the median, and by about 0.3 e at most, in perchlorates, where our DFT code's match a calculation with all the electrons."}, "notes": ["Sites are numbered by element in the order of the structure's list, and are given only where an element's atoms differ by 0.05 e or more.", "A Bader charge is not an oxidation state: in a salt it's usually smaller, and in an alloy it also counts how the atoms share the space.", "Our own script averages the atoms' charges, and gives any maximum of the density on a bond between two like atoms of a non-metal or metalloid to those atoms.", "Electrons between the atoms, as in an electride, count as an atom's unless the density has a maximum there.", "The values leave out spin–orbit coupling."], "structure": {"cell": {"a": 15.973, "b": 4.346, "c": 9.635, "beta": 124.55}, "sites": [["La", "2a", 0, 0, 0], ["La", "4i", 0.3086, 0, 0.3043], ["Pt", "4i", 0.118, 0, 0.8465], ["Pt", "4i", 0.3415, 0, 0.7157], ["Al", "2c", 0, 0, 0.5], ["Al", "4i", 0.1565, 0, 0.426], ["Al", "4i", 0.3198, 0, 0.9761], ["Al", "4i", 0.4957, 0, 0.7066]], "relaxed_in": "r²SCAN", "starting_structure": "a calculated one from the Alexandria database"}, "values": {"mean_charges_e": {"La": 1.47, "Pt": -3.13, "Al": 1.16}, "charges_of_unlike_sites_e": {"La1": 1.62, "La2": 1.39, "Pt1": -3.06, "Pt2": -3.2, "Al1": 0.28, "Al2": 1.18, "Al3": 1.55, "Al4": 1.19}, "mean_basin_volumes_Å3": {"La": 20.7, "Pt": 33.2, "Al": 11.5}}, "ground_state": {"method": "r²SCAN", "program": "our DFT code", "energy_above_hull_meV_per_atom": 50, "magnetic_order": "none"}, "run_times": {"this_property": ["Our DFT code, r²SCAN single point with Bader charges (14 atoms, 375 k-points): 19 s on 16 vCPUs (AMD EPYC)."]}}